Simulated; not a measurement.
{"formula": "BiVO2(SeO3)2", "space_group": "P2_1/c", "property": "relaxed structure and ground state", "method": {"name": "PBEsol", "program": "VASP 6.6.1", "in_general": "The crystal is relaxed with density functional theory in VASP, a plane-wave PAW code, using PBEsol, a GGA functional, with spin. DFT starts from a learned potential's guess (PET-MAD or PET-OMat) where that lies near the starting structure, and from the starting structure too where the guess goes far. A few collinear magnetic orders are tried wherever a moment survives, and the relaxation keeps the starting symmetry unless such an order lowers it. All this is at 0 K, for perfectly ordered crystals, without zero-point energy, spin–orbit coupling, a Hubbard U or long-range dispersion forces. VASP gives the energies, forces and stresses, and our own optimiser moves the atoms and the cell, with the stress corrected for the finite cutoff.", "caveats": ["Spin–orbit coupling, which is left out, may narrow this gap. In our tests on 266 insulators with bismuth, pooled over methods from PBE and r²SCAN to hybrids and G₀W₀, it took 0.45 eV off the gap in the median, and up to 1.7."]}, "values": {"volume_Å3_per_atom": 13.68, "density_g_per_cm3": 5.52, "formation_energy_eV_per_atom": -1.395, "band_gap_eV": 2.2, "least_direct_gap_eV": 2.41, "magnetic_order": "none"}, "structure": {"cell": {"a": 6.802, "b": 7.127, "c": 27.099, "beta": 90.49}, "sites": [["Bi", "4e", 0.0731, 0.2343, 0.2863], ["Bi", "4e", 0.3794, 0.7308, 0.3186], ["V", "4e", 0.3663, 0.0378, 0.5565], ["V", "4e", 0.3902, 0.5203, 0.5579], ["Se", "4e", 0.0219, 0.2501, 0.4246], ["Se", "4e", 0.1112, 0.2332, 0.1682], ["Se", "4e", 0.2085, 0.7484, 0.9563], ["Se", "4e", 0.4557, 0.7357, 0.1804], ["O", "4e", 0.0179, 0.5922, 0.8016], ["O", "4e", 0.0301, 0.5639, 0.3026], ["O", "4e", 0.0492, 0.7385, 0.1352], ["O", "4e", 0.1033, 0.5601, 0.0505], ["O", "4e", 0.1082, 0.556, 0.5541], ["O", "4e", 0.1964, 0.743, 0.3947], ["O", "4e", 0.306, 0.2463, 0.037], ["O", "4e", 0.3065, 0.2235, 0.2092], ["O", "4e", 0.3023, 0.7322, 0.2307], ["O", "4e", 0.3627, 0.5588, 0.4708], ["O", "4e", 0.3651, 0.5548, 0.9669], ["O", "4e", 0.3721, 0.0627, 0.3065], ["O", "4e", 0.3727, 0.0935, 0.8036], ["O", "4e", 0.3995, 0.0697, 0.6155], ["O", "4e", 0.4251, 0.0447, 0.1153], ["O", "4e", 0.4316, 0.7524, 0.5587]], "relaxed_in": "PBEsol", "starting_structure": "a measured one from the Crystallography Open Database", "before_relaxation": {"space_group": "P2_1/c", "cell": {"a": 6.782, "b": 7.176, "c": 27.047, "beta": 90.3}, "sites": [["Bi", "4e", 0.0743, 0.2338, 0.289], ["Bi", "4e", 0.3823, 0.7316, 0.3182], ["V", "4e", 0.3599, 0.0396, 0.5529], ["V", "4e", 0.387, 0.5223, 0.5569], ["Se", "4e", 0.0298, 0.249, 0.4252], ["Se", "4e", 0.1079, 0.2353, 0.1683], ["Se", "4e", 0.2087, 0.7496, 0.9566], ["Se", "4e", 0.4562, 0.7366, 0.1801], ["O", "4e", 0.0179, 0.5936, 0.8022], ["O", "4e", 0.0274, 0.5639, 0.3044], ["O", "4e", 0.0385, 0.7354, 0.1347], ["O", "4e", 0.0947, 0.5642, 0.0505], ["O", "4e", 0.1004, 0.5615, 0.5552], ["O", "4e", 0.209, 0.747, 0.3954], ["O", "4e", 0.2946, 0.2479, 0.0342], ["O", "4e", 0.3042, 0.2288, 0.2076], ["O", "4e", 0.3075, 0.7336, 0.2304], ["O", "4e", 0.3613, 0.5626, 0.4719], ["O", "4e", 0.3646, 0.5622, 0.9705], ["O", "4e", 0.3732, 0.0655, 0.3074], ["O", "4e", 0.3741, 0.0946, 0.8054], ["O", "4e", 0.3984, 0.0696, 0.612], ["O", "4e", 0.4186, 0.0487, 0.114], ["O", "4e", 0.4385, 0.7485, 0.5601]]}}, "measured": ["The calculation began from the structure of COD 4315916 (Li et al., Inorganic Chemistry, 2010, doi:10.1021/ic100462r)."], "notes_on_the_results": {"notes": ["Relaxed BiVO₂(SeO₃)₂: space group P2_1/c, 96 atoms in the primitive cell, 13.68 Å³ per atom, 5.52 g/cm³", "Neighbours: Bi1 and Bi2 have 9 O at 2.27 to 2.80 Å. V1 and V2 have 6 O (2 at 1.63 to 1.68, 3 at 1.93 to 2.08 and 1 at 2.38 to 2.52 Å, the nearest two 102 to 104° apart) [VO₆ octahedron, uneven bonds, angles 72 to 105°]. Se1, Se2, Se3 and Se4 have 3 O at 1.67 to 1.77 Å [SeO₃ trigonal pyramid]. O1 has 1 Se at 1.73 Å and 3 Bi (1 at 2.39, 1 at 2.75 and 1 at 2.80 Å). O2 has 1 Se at 1.74 Å and 3 Bi (1 at 2.41, 1 at 2.69 and 1 at 2.78 Å). O3 and O6 have 1 Se at 1.67 to 1.69 Å and 1 Bi at 2.29 to 2.42 Å (Se–O–Bi 142 to 146°). O4 and O5 have 1 Se at 1.74 Å and 1 V at 1.93 to 1.94 Å (Se–O–V 126 to 135°). O7 and O16 have 2 V (1 at 1.68 and 1 at 2.06 to 2.08 Å) (134 to 158° apart). O8 has 1 Se at 1.73 Å and 2 Bi at 2.27 and 2.63 Å. O9, O12 and O13 have 1 Se at 1.72 to 1.74 Å and 2 Bi at 2.35 to 2.59 Å. O10 and O11 have 1 Se at 1.76 to 1.77 Å and 2 V (1 at 1.94 and 1 at 2.38 to 2.52 Å). O14 and O15 have 1 V at 1.63 to 1.64 Å and 1 Bi at 2.59 to 2.73 Å (V–O–Bi 142 to 151°). The shortest V–V distance is 3.44 Å.", "The strongest bonds, judged by their lengths, form a three-dimensional network, which would be layers without the V–O bonds of 2.38 Å or more.", "DFT ends in this structure both from the starting structure and from a learned potential's guess.", "Formation energy: −1.395 eV per atom, from rhombohedral Bi (space group R-3m), bcc V (space group Im-3m), trigonal Se (space group P3_121) and O₂ molecules.", "Magnetism: no moments survive from a start with parallel spins.", "Band gap (PBEsol): 2.20 eV, indirect, from the zone-boundary point k = (0.5, 0.5, 0) to Γ. The least direct gap is 2.41 eV, at a point near k = (0, 0.29, 0). Spin–orbit coupling, which is left out, may narrow this gap. In our tests on 266 insulators with bismuth, pooled over methods from PBE and r²SCAN to hybrids and G₀W₀, it took 0.45 eV off the gap in the median, and up to 1.7. Here k is in the reciprocal axes of the conventional cell."]}, "run_times": {"this_calculation": ["The learned potential PET-OMat, first guess at the structure, which DFT may not use (96 atoms): 28 s on 4 vCPUs (Intel Xeon).", "VASP, PBEsol single point, 3 runs (96 atoms): from 24 min (9 k-points, spin-polarised, light settings) to 40 min (18 k-points) on 32 vCPUs, summing to 92 min.", "The learned potential PET-OMat, finite-difference Hessian to precondition DFT's relaxation, 2 runs (96 atoms): 53 to 59 s each on 4 vCPUs (AMD EPYC).", "VASP, PBEsol relaxation, 2 runs (96 atoms, 9 k-points, 6 steps): 94 min to 1.8 h each on 32 vCPUs.", "VASP, PBEsol single point with band energies (96 atoms, 12 k-points, bands at 96 k-points): 7.4 h on 32 vCPUs (AMD EPYC).", "Together these used 392 vCPU-hours."]}}